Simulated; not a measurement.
{"step": "Ti(NH2)CpCl* + H* → Ti(NH2)(Cp)* + HCl*", "abbreviations": {"Cp": "cyclopentadienyl, C5H5"}, "face": "TiN(100)", "about": "Part of a network of reactions for the thermal atomic layer deposition of TiN on itself. The slab was cut from the crystal at rev-vdW-DF2's lattice (a = 4.230 Å), and is 6.4 Å thick, with its lowest 50% of atoms held and N and Ti outermost. In rev-vdW-DF2 it had the lowest surface energy of 6 endings with the film's own formula, of 6 low-index faces that aren't polar, each in its smallest cell. In rev-vdW-DF2's tests of this slab with Cl, CO and an adatom, a finer k-mesh than the energies' moved an energy of adsorption by up to 0.03 eV (1.4%), a wider cell (where the site was the same) by 0.010 eV (0.5%), and more held layers by 0.12 eV (6.2%), where the percentages are of those energies' mean size. Its low work function can bring the program's warning of density in the vacuum, but 7.5 Å more vacuum moved the energies of NH₃, NH₂ and Br by under 0.001 eV (0.1% of their binding). Vibrations are taken on a rigid slab, so by the reduced mass the stretch of a bond to one of its N, other than H's, can be a quarter or more too low.", "method": "Plane-wave PAW DFT in our DFT code. rev-vdW-DF2 made the structures and vibrations, from starts that learned potentials proposed, and r²SCAN+rVV10, optB88-vdW and RPBE are single points on those structures. optB88-vdW is close kin to rev-vdW-DF2, so their agreement shows little, and RPBE has no dispersion, so it binds large fragments too weakly. A star marks what is adsorbed. Each fragment is alone in its cell on a clean face, where a film that grows is crowded and rough. Energies are electronic, with no zero-point energy unless they say so. The slab is Ti48N48, with its lowest 48 atoms held, in a cell of 1.07 nm² by 25 Å, with a dipole correction. Its k-mesh is 2×2 shifted for structures and 3×3 for energies, which are extrapolated from a Gaussian smearing of 0.2 eV. Each energy had a search for lower electronic states. rev-vdW-DF2's also tested for a magnet, and the other methods have spin only where it found one. Reactants and products are each at their lowest found, and apart, from runs that aren't among those timed here.", "search": "The learned potential PET-MAD began 36 scans and 80 guesses with the bonds half made, and refined the lowest.", "known_errors": ["Against 9 binding energies of H, O and small molecules on Ru, Rh and Ir, derived from measurements, the mean absolute error was 0.33 eV (29% of the mean size) in rev-vdW-DF2, 0.49 (43%) in r²SCAN+rVV10, 0.33 (29%) in optB88-vdW and 0.29 (25%) in RPBE. In rev-vdW-DF2, all of them were too strong. RPBE's error is mostly that of NH₃ and two alkanes, which it binds too weakly or not at all. In rev-vdW-DF2, 7 differences between them of over 0.2 eV (0.61 on average) were 25% off, and 100% had the right sign. So rev-vdW-DF2 missed our pass mark (0.2 eV and 25%, with differences under 50% off and 85% right in sign). Trends between faces are barely tested. No measured case had a halogen, a precursor or a large ligand, or was on Mo or a compound.", "In all 26 whole reactions that were checked against tabulated enthalpies (of metal halides, carbonyls and RuO₄), all four methods put the way from the gaseous precursor to the film too far uphill, by a mean 1.6 to 1.9 eV a molecule (47% to 57% of the mean size). Their spread doesn't show this error, and how it's shared among the steps is unknown.", "A random 162 steps were searched again on PET-MAD alone, about three times as hard and from another seed. In rev-vdW-DF2 its top was over 0.1 eV lower (about 14% of a typical barrier) in 24, and that much higher in 11. Only 10 of the lower ones were converged saddles that lead to the products, and those were at most 0.5 eV lower.", "As a test of the program alone, VASP made r²SCAN+rVV10 single points on the same structures for 1099 steps of smaller fragments without spin. Its barriers differed from our DFT code's by a mean 0.004 eV (0.6% of their mean size), and by at most 0.03."], "outcome": "Its barrier is unknown, which doesn't show that the step is slow. The search with the potential found no path from these reactants to these products.", "notes": ["HCl* has no energy, as it relaxed to Cl* + H*."], "run_times": ["a search for a fragment's poses with the learned potential PET-MAD (111 atoms): 683 s on 16 vCPUs (AMD EPYC).", "a search for a step's saddles with the learned potential PET-MAD (112 atoms): 3,327 s on 16 vCPUs (Intel Xeon)."]}